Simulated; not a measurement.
{"formula": "MgZr7H16", "space_group": "Fm-3m", "property": "band gap", "method": {"name": "HSE06, without phonons or spin–orbit coupling", "program": "dft", "known_error": "In our tests HSE06 closed several narrow gaps, of up to 0.3 eV, and an optical one of 0.75 eV. A zero can also be false where the real crystal has a lower symmetry."}, "structure": {"cell": {"a": 9.561}, "sites": [["Mg", "4a", 0, 0, 0], ["Zr", "4b", 0.5, 0.5, 0.5], ["Zr", "24d", 0, 0.25, 0.25], ["H", "32f", 0.1243, 0.1243, 0.1243], ["H", "32f", 0.3752, 0.3752, 0.3752]], "relaxed_in": "r²SCAN", "starting_structure": "a guess, made by putting other elements into another crystal's structure, and relaxing or resizing it with learned potentials"}, "values": {"band_gap_eV": 0.0}, "ground_state": {"method": "r²SCAN", "program": "dft", "energy_above_hull_meV_per_atom": 13, "band_gap_eV": 0.0, "magnetic_order": "none"}, "run_times": {"this_property": ["HSE06 single point with band energies (24 atoms, 4×4×4 k-mesh, bands at 2 k-points): 25 s on 16 vCPUs (Intel Xeon)."]}}